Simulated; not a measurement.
{"formula": "BaTeS2", "space_group": "Imm2", "property": "piezoelectric response", "method": {"name": "r²SCAN+rVV10, from the Berry phases and stresses of strained cells, the Born charges and the vibrations at Γ, at 0 K, with the response to a field in r²SCAN", "program": "dft", "known_error": "In our tests of r²SCAN on three crystals like wurtzite, d₃₃ was 2 to 20% from the measured one, and a soft crystal's coefficients, or those whose electrons' and atoms' parts largely cancel, can be much further off."}, "notes": ["The coefficients are the independent ones of one domain, in Voigt's notation, with x along a and y in the plane of a and b. e is for a held strain, and d for a free crystal. Both change sign in the inverted crystal.", "The values leave out spin–orbit coupling.", "The remaining notes are on the crystal's structure and ground state.", "Without spin–orbit coupling, a narrow gap in r²SCAN+rVV10 of a compound of Sb, Te, Hg or Tl can be too wide as well as too narrow."], "caution": "Some of these results are doubtful; see the notes after them.", "values": {"largest_longitudinal_e_C_per_m2": 0.42, "largest_longitudinal_d_pC_per_N": null, "largest_shear_d_pC_per_N": null, "size_of_hydrostatic_d_pC_per_N": 17.6, "largest_longitudinal_g_mV_m_per_N": 407, "largest_thickness_coupling_k2_percent": 4.3, "largest_shear_thickness_coupling_k2_percent": 12.9, "largest_clamped_film_e31f_C_per_m2": 0.61, "largest_harvesting_figure_GPa": 4.4, "e_C_per_m2": {"e15": -0.01, "e24": 0.17, "e31": -0.29, "e32": 0.61, "e33": 0.22}, "d_pC_per_N": null, "elastic_constants_GPa": {"C11": 46.4, "C12": 22.3, "C13": 30.0, "C22": 64.9, "C23": 13.0, "C33": 28.9, "C44": 20.7, "C55": 19.0, "C66": 8.6}}, "structure": {"cell": {"a": 5.018, "b": 8.851, "c": 5.477}, "sites": [["Ba", "2a", 0, 0, 0], ["Te", "2b", 0, 0.5, 0.0164], ["S", "4d", 0, 0.3016, 0.3168]], "relaxed_in": "r²SCAN+rVV10", "starting_structure": "a calculated one from the Alexandria database"}, "ground_state": {"method": "r²SCAN+rVV10", "program": "dft", "energy_above_hull_meV_per_atom": 62, "magnetic_order": "none"}, "notes_on_the_results": {"notes": ["Those differ slightly, which adds to the error of any difference between the runs, and can by itself fail a check.", "Strain coefficients, for a free crystal, as calculated but too unsure to count: d₁₅ = −0.4, d₂₄ = 8.3, d₃₁ = −42.9, d₃₂ = 15.1 and d₃₃ = 45.3 pC/N.", "The longitudinal e is largest in size along (x, y, z) = (0.00, 0.75, 0.66), at +0.42 C/m². Of that, −0.37 comes from the electrons with the atoms held, and +0.79 from the atoms' shifts.", "A plate's most nearly longitudinal thickness vibration has a coupling k² of up to 4.3%, with the plate's normal along (x, y, z) = (0.00, 0.61, 0.79). Along it, the static permittivity with the cell held is 9.3, and the stiffness against stretching is 46 GPa. A shear thickness vibration's k² is up to 12.9%, with the normal along (x, y, z) = (0.62, 0.00, 0.78). Its motion is along (x, y, z) = (−0.67, 0.00, 0.74), with an e of 0.19 C/m² in size and a stiffness at zero field of 3.3 GPa. The static permittivity along that normal is 8.7.", "In a film that its substrate holds in the plane, the transverse coefficient e₃₁,f, which is the charge on its faces for a stretch in the plane, is up to 0.61 C/m² in size, with the film's normal along (x, y, z) = (0.68, 0.00, 0.73). With that normal, e₃₁,f is +0.61 C/m² for a stretch along (x, y, z) = (0.00, 1.00, 0.00), against +0.07 for one across that. Of the +0.61, −0.14 comes from the electrons with the atoms held, and +0.75 from the atoms' shifts, to which the vibration at 85 cm⁻¹ (55% Ba and 36% Te, by kinetic energy) gives +0.45. The harvesting figure e₃₁,f²/ε is up to 4.4 GPa, with the normal along (x, y, z) = (0.70, 0.00, 0.72), where the film's relative permittivity is 9.7.", "The strain coefficients d are too unsure to count one by one, since together they would change by more than a quarter with C₁₁, C₂₂, … C₆₆ each 1 GPa stiffer and the vibrations stiffer by their likely error. Most of that change comes from the elastic constants. So stiffened, the largest longitudinal d would be 32.5 pC/N and the largest shear coefficient would be 49.9 pC/N. A plate's largest voltage coefficient g is less sensitive, and is 407 mV m/N in size, with the field along c. The hydrostatic coefficient, which is the polarisation that an equal pressure on all sides gives, is less sensitive, and is 17.6 pC/N in size. The least principal strain coefficient for a field along the polar axis is too unsure to count as a result, since a small error in the forces would change it by more than a quarter.", "Those oversensitive figures came out as follows: the largest longitudinal d 45.3 pC/N, the largest shear coefficient 68.0 pC/N and the least principal strain coefficient −42.9 pC/N.", "The remaining notes are on the crystal's structure and ground state.", "The crystal's relaxation moved far from the starting structure.", "The crystal's relaxation began in space group Cm with 4 atoms in the primitive cell, and ended within 0.03 Å of the higher symmetry of space group Imm2."]}, "run_times": {"this_property": ["r²SCAN+rVV10 finite-difference Γ-point phonons with their ground state (4 atoms, 180 k-points): 3.2 min on 16 vCPUs (Intel Xeon).", "r²SCAN DFPT permittivity and Born charges with their ground state (4 atoms, 180 k-points, 720-point k-mesh for the field's response in a reduced basis, 1,920-point k-mesh for the sum of the electric susceptibility): 2.3 min on 16 vCPUs (Intel Xeon).", "r²SCAN+rVV10 single point with Berry-phase polarisation (4 atoms, 7×7×7 k-mesh): 65 s on 4 vCPUs (Intel Xeon).", "r²SCAN+rVV10 single point with Berry-phase polarisation, 8 runs (4 atoms, 7×7×7 k-mesh): 19 to 44 s each on 4 vCPUs (Intel Xeon), summing to 4.2 min.", "Together these used 1.8 vCPU-hours."]}}